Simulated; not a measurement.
{"series": "Monolayers of SnS's type, with Si and X above, Ge and X below", "what_changes": "the element X", "about": "These values are gathered from the members' own records, and the series may have further members that aren't given here. A pair of members is compared in the methods that have both. The methods disagree on it if two put it in opposite orders, each by more than any stated margin, and it's otherwise too close to tell if one is within that margin. Signs are counted likewise. A percentage is null where the mean size is within the margin. Agreement between methods doesn't show that they're right.", "quantities": [{"quantity": "the size of the polarisation along x, in pC/m", "methods_and_checks": ["Plane-wave PAW DFT in VASP, for free-standing layers with static nuclei, each in its method's own structure. Any values in HSE06 or the RPA are instead single points on the r²SCAN+rVV10 structures. Each layer's type of structure is assumed, and it may never have been made in that form. The layer has two puckered planes, in a rectangular cell of 4 atoms. Its polar shift is the metals' along x (armchair), against the chalcogens that they face across the layer. The barrier is the top of the path over the polar form, with that form's lattice held. A free lattice could instead turn its polar axis by way of the form with the shift along the diagonal, which lies far lower. Polarisations, energies and gaps weren't checked against measurements. r²SCAN+rVV10's polar displacements are 21% off those measured in bulk crystals."], "members": [{"member": "SiGeSe₂ (Si and Se above, Ge and Se below)", "note": "In r²SCAN+rVV10, r²SCAN, PBEsol and LDA another form lies lower. In PBEsol and LDA its energies are single points with 20×20 k-points, which is finer than in most cases. Its own record lists a doubt.", "r²SCAN+rVV10": 558.0, "r²SCAN": 564.0, "PBEsol": 339.0, "HSE06": 555.0}, {"member": "SiGeS₂ (Si and S above, Ge and S below)", "note": "In r²SCAN+rVV10, r²SCAN, PBEsol and LDA another form lies lower. Its own record lists a doubt.", "r²SCAN+rVV10": 604.0, "r²SCAN": 607.0, "PBEsol": 565.0, "HSE06": 603.0}, {"member": "SiGeTe₂ (Si and Te above, Ge and Te below)", "note": "In r²SCAN+rVV10, r²SCAN, PBEsol and LDA another form lies lower. In PBEsol and LDA its energies are single points with 20×20 k-points, which is finer than in most cases. Its own record lists a doubt.", "r²SCAN+rVV10": 427.0, "r²SCAN": 444.0, "PBEsol": 323.0, "HSE06": 416.0}], "agreement": {"margin": 2.0, "all methods": {"on_each_member's_sign": {"agree": 3, "disagree": 0}, "on_each_pair's_order": {"agree": 3, "disagree": 0}}, "r²SCAN against r²SCAN+rVV10": {"on_each_member's_sign": {"agree": 3, "disagree": 0}, "on_each_pair's_order": {"agree": 3, "disagree": 0}, "mean_difference": 8.67, "mean_absolute_difference_as_percent_of_the_mean_size": 1.6, "mean_absolute_difference_in_changes_between_members_as_percent_of_their_mean_size": 7.9}, "PBEsol against r²SCAN+rVV10": {"on_each_member's_sign": {"agree": 3, "disagree": 0}, "on_each_pair's_order": {"agree": 3, "disagree": 0}, "mean_difference": -121.0, "mean_absolute_difference_as_percent_of_the_mean_size": 22.8, "mean_absolute_difference_in_changes_between_members_as_percent_of_their_mean_size": 101.7}, "HSE06 against r²SCAN+rVV10": {"on_each_member's_sign": {"agree": 3, "disagree": 0}, "on_each_pair's_order": {"agree": 3, "disagree": 0}, "mean_difference": -5.0, "mean_absolute_difference_as_percent_of_the_mean_size": 0.9, "mean_absolute_difference_in_changes_between_members_as_percent_of_their_mean_size": 5.6}}}, {"quantity": "the barrier to uniform reversal with the lattice held, in meV per cell"}, {"quantity": "the energy with no polar shift over the polar form's, on that form's lattice, in meV per cell", "methods_and_checks": ["Plane-wave PAW DFT in VASP, for free-standing layers with static nuclei, each in its method's own structure. Any values in HSE06 or the RPA are instead single points on the r²SCAN+rVV10 structures. Each layer's type of structure is assumed, and it may never have been made in that form. The layer has two puckered planes, in a rectangular cell of 4 atoms. Its polar shift is the metals' along x (armchair), against the chalcogens that they face across the layer. The barrier is the top of the path over the polar form, with that form's lattice held. A free lattice could instead turn its polar axis by way of the form with the shift along the diagonal, which lies far lower. Polarisations, energies and gaps weren't checked against measurements. r²SCAN+rVV10's polar displacements are 21% off those measured in bulk crystals."], "members": [{"member": "SiGeSe₂ (Si and Se above, Ge and Se below)", "note": "In r²SCAN+rVV10, r²SCAN, PBEsol and LDA another form lies lower. In PBEsol and LDA its energies are single points with 20×20 k-points, which is finer than in most cases. Its own record lists a doubt.", "r²SCAN+rVV10": 890.49, "r²SCAN": 1041.93, "PBEsol": 59.31, "HSE06": 896.77}, {"member": "SiGeS₂ (Si and S above, Ge and S below)", "note": "In r²SCAN+rVV10, r²SCAN, PBEsol and LDA another form lies lower. Its own record lists a doubt.", "r²SCAN+rVV10": 1240.4, "r²SCAN": 1359.56, "PBEsol": 634.35, "HSE06": 1229.66}, {"member": "SiGeTe₂ (Si and Te above, Ge and Te below)", "note": "In r²SCAN+rVV10, r²SCAN, PBEsol and LDA another form lies lower. In PBEsol and LDA its energies are single points with 20×20 k-points, which is finer than in most cases. Its own record lists a doubt.", "r²SCAN+rVV10": 146.84, "r²SCAN": 211.1, "PBEsol": 25.66, "HSE06": 174.62}], "agreement": {"margin": 0.5, "all methods": {"on_each_member's_sign": {"agree": 3, "disagree": 0}, "on_each_pair's_order": {"agree": 3, "disagree": 0}}, "r²SCAN against r²SCAN+rVV10": {"on_each_member's_sign": {"agree": 3, "disagree": 0}, "on_each_pair's_order": {"agree": 3, "disagree": 0}, "mean_difference": 112.0, "mean_absolute_difference_as_percent_of_the_mean_size": 14.7, "mean_absolute_difference_in_changes_between_members_as_percent_of_their_mean_size": 8.0}, "PBEsol against r²SCAN+rVV10": {"on_each_member's_sign": {"agree": 3, "disagree": 0}, "on_each_pair's_order": {"agree": 3, "disagree": 0}, "mean_difference": -519.0, "mean_absolute_difference_as_percent_of_the_mean_size": 68.4, "mean_absolute_difference_in_changes_between_members_as_percent_of_their_mean_size": 64.9}, "HSE06 against r²SCAN+rVV10": {"on_each_member's_sign": {"agree": 3, "disagree": 0}, "on_each_pair's_order": {"agree": 3, "disagree": 0}, "mean_difference": 7.77, "mean_absolute_difference_as_percent_of_the_mean_size": 2.0, "mean_absolute_difference_in_changes_between_members_as_percent_of_their_mean_size": 3.5}}}, {"quantity": "the polar shift along x, in Å", "methods_and_checks": ["Plane-wave PAW DFT in VASP, for free-standing layers with static nuclei, each in its method's own structure. Any values in HSE06 or the RPA are instead single points on the r²SCAN+rVV10 structures. Each layer's type of structure is assumed, and it may never have been made in that form. The layer has two puckered planes, in a rectangular cell of 4 atoms. Its polar shift is the metals' along x (armchair), against the chalcogens that they face across the layer. The barrier is the top of the path over the polar form, with that form's lattice held. A free lattice could instead turn its polar axis by way of the form with the shift along the diagonal, which lies far lower. Polarisations, energies and gaps weren't checked against measurements. r²SCAN+rVV10's polar displacements are 21% off those measured in bulk crystals."], "members": [{"member": "SiGeSe₂ (Si and Se above, Ge and Se below)", "note": "In r²SCAN+rVV10, r²SCAN, PBEsol and LDA another form lies lower. In PBEsol and LDA its energies are single points with 20×20 k-points, which is finer than in most cases. Its own record lists a doubt.", "r²SCAN+rVV10": 0.682, "r²SCAN": 0.735, "PBEsol": 0.283}, {"member": "SiGeS₂ (Si and S above, Ge and S below)", "note": "In r²SCAN+rVV10, r²SCAN, PBEsol and LDA another form lies lower. Its own record lists a doubt.", "r²SCAN+rVV10": 0.781, "r²SCAN": 0.823, "PBEsol": 0.616}, {"member": "SiGeTe₂ (Si and Te above, Ge and Te below)", "note": "In r²SCAN+rVV10, r²SCAN, PBEsol and LDA another form lies lower. In PBEsol and LDA its energies are single points with 20×20 k-points, which is finer than in most cases. Its own record lists a doubt.", "r²SCAN+rVV10": 0.355, "r²SCAN": 0.405, "PBEsol": 0.218}], "agreement": {"margin": 0.01, "all methods": {"on_each_member's_sign": {"agree": 3, "disagree": 0}, "on_each_pair's_order": {"agree": 3, "disagree": 0}}, "r²SCAN against r²SCAN+rVV10": {"on_each_member's_sign": {"agree": 3, "disagree": 0}, "on_each_pair's_order": {"agree": 3, "disagree": 0}, "mean_difference": 0.0483, "mean_absolute_difference_as_percent_of_the_mean_size": 8.0, "mean_absolute_difference_in_changes_between_members_as_percent_of_their_mean_size": 2.6}, "PBEsol against r²SCAN+rVV10": {"on_each_member's_sign": {"agree": 3, "disagree": 0}, "on_each_pair's_order": {"agree": 3, "disagree": 0}, "mean_difference": -0.234, "mean_absolute_difference_as_percent_of_the_mean_size": 38.6, "mean_absolute_difference_in_changes_between_members_as_percent_of_their_mean_size": 61.5}}}, {"quantity": "the gap, in eV", "methods_and_checks": ["Plane-wave PAW DFT in VASP, for free-standing layers with static nuclei, each in its method's own structure. Any values in HSE06 or the RPA are instead single points on the r²SCAN+rVV10 structures. Each layer's type of structure is assumed, and it may never have been made in that form. The layer has two puckered planes, in a rectangular cell of 4 atoms. Its polar shift is the metals' along x (armchair), against the chalcogens that they face across the layer. The barrier is the top of the path over the polar form, with that form's lattice held. A free lattice could instead turn its polar axis by way of the form with the shift along the diagonal, which lies far lower. Polarisations, energies and gaps weren't checked against measurements. r²SCAN+rVV10's polar displacements are 21% off those measured in bulk crystals."], "members": [{"member": "SiGeSe₂ (Si and Se above, Ge and Se below)", "note": "In r²SCAN+rVV10, r²SCAN, PBEsol and LDA another form lies lower. In PBEsol and LDA its energies are single points with 20×20 k-points, which is finer than in most cases. Its own record lists a doubt.", "r²SCAN+rVV10": 1.538, "r²SCAN": 1.675, "PBEsol": 0.599, "PBEsol with spin–orbit coupling": 0.568, "HSE06": 1.898}, {"member": "SiGeS₂ (Si and S above, Ge and S below)", "note": "In r²SCAN+rVV10, r²SCAN, PBEsol and LDA another form lies lower. Its own record lists a doubt.", "r²SCAN+rVV10": 1.716, "r²SCAN": 1.772, "PBEsol": 1.171, "PBEsol with spin–orbit coupling": 1.152, "HSE06": 2.172}, {"member": "SiGeTe₂ (Si and Te above, Ge and Te below)", "note": "In r²SCAN+rVV10, r²SCAN, PBEsol and LDA another form lies lower. In PBEsol and LDA its energies are single points with 20×20 k-points, which is finer than in most cases. Its own record lists a doubt.", "r²SCAN+rVV10": 0.658, "r²SCAN": 0.752, "PBEsol": 0.407, "PBEsol with spin–orbit coupling": 0.382, "HSE06": 0.897}], "agreement": {"margin": 0.02, "all methods": {"on_each_member's_sign": {"agree": 3, "disagree": 0}, "on_each_pair's_order": {"agree": 3, "disagree": 0}}, "r²SCAN against r²SCAN+rVV10": {"on_each_member's_sign": {"agree": 3, "disagree": 0}, "on_each_pair's_order": {"agree": 3, "disagree": 0}, "mean_difference": 0.0957, "mean_absolute_difference_as_percent_of_the_mean_size": 7.3, "mean_absolute_difference_in_changes_between_members_as_percent_of_their_mean_size": 7.7}, "PBEsol against r²SCAN+rVV10": {"on_each_member's_sign": {"agree": 3, "disagree": 0}, "on_each_pair's_order": {"agree": 3, "disagree": 0}, "mean_difference": -0.578, "mean_absolute_difference_as_percent_of_the_mean_size": 44.4, "mean_absolute_difference_in_changes_between_members_as_percent_of_their_mean_size": 65.0}, "PBEsol with spin–orbit coupling against r²SCAN+rVV10": {"on_each_member's_sign": {"agree": 3, "disagree": 0}, "on_each_pair's_order": {"agree": 3, "disagree": 0}, "mean_difference": -0.603, "mean_absolute_difference_as_percent_of_the_mean_size": 46.3, "mean_absolute_difference_in_changes_between_members_as_percent_of_their_mean_size": 65.6}, "HSE06 against r²SCAN+rVV10": {"on_each_member's_sign": {"agree": 3, "disagree": 0}, "on_each_pair's_order": {"agree": 3, "disagree": 0}, "mean_difference": 0.352, "mean_absolute_difference_as_percent_of_the_mean_size": 27.0, "mean_absolute_difference_in_changes_between_members_as_percent_of_their_mean_size": 20.5}}}]}